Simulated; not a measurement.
{"formula": "C12H23BrO3", "space_group": "P-1", "property": "Bader charges", "method": {"name": "r²SCAN+rVV10, with Bader's analysis of the density", "program": "our DFT code", "known_error": "In our tests on over 100 crystals, our DFT code's and VASP's mean charges of an element differed by 0.01 e in the median, and by about 0.3 e at most, in perchlorates, where our DFT code's match a calculation with all the electrons."}, "notes": ["Sites are numbered by element in the order of the structure's list, and are given only where an element's atoms differ by 0.05 e or more.", "A Bader charge is not an oxidation state: in a salt it's usually smaller, and in an alloy it also counts how the atoms share the space.", "Our own script averages the atoms' charges, and gives any maximum of the density on a bond between two like atoms of a non-metal or metalloid to those atoms.", "The remaining notes are on the crystal's structure and ground state.", "In a crystal of molecules, the gap in r²SCAN+rVV10 was typically 35 to 45% narrower than by G₀W₀ in our tests."], "structure": {"cell": {"a": 5.154, "b": 8.152, "c": 16.453, "alpha": 87.32, "beta": 84.3, "gamma": 73.34}, "sites": [["C", "2i", 0.015, 0.4286, 0.3682], ["C", "2i", 0.0462, 0.444, 0.7029], ["C", "2i", 0.0424, 0.7351, 0.0772], ["C", "2i", 0.0481, 0.0545, 0.8023], ["C", "2i", 0.0572, 0.2452, 0.3448], ["C", "2i", 0.0786, 0.4071, 0.8888], ["C", "2i", 0.0949, 0.259, 0.6783], ["C", "2i", 0.102, 0.4486, 0.1602], ["C", "2i", 0.0901, 0.1183, 0.4163], ["C", "2i", 0.1581, 0.8245, 0.1387], ["C", "2i", 0.2344, 0.121, 0.739], ["C", "2i", 0.3703, 0.358, 0.1143], ["H", "2i", -0.0121, 0.3548, 0.1767], ["H", "2i", 0.0826, 0.8431, 0.5376], ["H", "2i", 0.0722, 0.0074, 0.2304], ["H", "2i", 0.1009, 0.7579, 0.3336], ["H", "2i", 0.1248, 0.7549, 0.6847], ["H", "2i", 0.1008, -0.0093, 0.3962], ["H", "2i", 0.1358, 0.4644, 0.9406], ["H", "2i", 0.1429, 0.5334, 0.5817], ["H", "2i", 0.1745, 0.9538, 0.8395], ["H", "2i", 0.2124, 0.6812, 0.0316], ["H", "2i", 0.2197, 0.2426, 0.6197], ["H", "2i", 0.2358, 0.4581, 0.7233], ["H", "2i", 0.2088, 1.0002, 0.0553], ["H", "2i", 0.2299, 0.2087, 0.2985], ["H", "2i", 0.2682, 0.351, 0.8513], ["H", "2i", 0.275, 0.1093, 0.4455], ["H", "2i", 0.2992, 0.7262, 0.1727], ["H", "2i", 0.3359, 0.1251, 0.9383], ["H", "2i", 0.3373, 0.3039, 0.0581], ["H", "2i", 0.3521, 0.0093, 0.7036], ["H", "2i", 0.3859, 0.1624, 0.7683], ["H", "2i", 0.4829, 0.2535, 0.1521], ["H", "2i", 0.4939, 0.4458, 0.0995], ["O", "2i", 0.1532, 0.1417, 0.9666], ["O", "2i", 0.1675, 0.5098, 0.2335], ["O", "2i", 0.3183, 0.9227, 0.0943], ["Br", "2i", 0.3419, 0.4472, 0.4182]], "relaxed_in": "r²SCAN+rVV10", "starting_structure": "a measured one from the Crystallography Open Database"}, "values": {"mean_charges_e": {"C": 0.18, "H": 0.07, "O": -1.17, "Br": -0.21}, "charges_of_unlike_sites_e": {"C1": -0.01, "C2": 0.54, "C3": 0.52, "C4": 0.01, "C5": 0.04, "C6": 0.0, "C7": 0.02, "C8": 0.52, "C9": -0.01, "C10": 0.5, "C11": 0.02, "C12": -0.02, "H1": 0.01, "H2": 0.02, "H3": 0.01, "H4": 0.01, "H5": 0.02, "H6": 0.01, "H7": 0.01, "H8": 0.08, "H9": 0.01, "H10": 0.02, "H11": 0.01, "H12": 0.03, "H13": 0.63, "H14": 0.02, "H15": 0.0, "H16": 0.01, "H17": 0.04, "H18": 0.63, "H19": 0.05, "H20": 0.0, "H21": 0.0, "H22": 0.02, "H23": 0.0, "O1": -1.2, "O2": -1.13, "O3": -1.19}, "mean_basin_volumes_Å3": {"C": 7.7, "H": 6.3, "O": 14.9, "Br": 35.5}}, "ground_state": {"method": "r²SCAN+rVV10", "program": "our DFT code", "energy_above_hull_meV_per_atom": 125, "magnetic_order": "none"}, "notes_on_the_results": {"notes": ["The basins leave out 3% of the cell, where the density is under 0.001 electrons per bohr³."]}, "run_times": {"this_property": ["Our DFT code, r²SCAN+rVV10 single point with Bader charges (78 atoms, 70 k-points): 27 s on 16 vCPUs (AMD EPYC)."]}}